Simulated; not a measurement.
{"formula": "CuAuBe4", "space_group": "F-43m", "property": "Bader charges", "method": {"name": "r²SCAN, with Bader's analysis of the density", "program": "our DFT code", "known_error": "In our tests on over 100 crystals, our DFT code's and VASP's mean charges of an element differed by 0.01 e in the median, and by about 0.3 e at most, in perchlorates, where our DFT code's match a calculation with all the electrons."}, "notes": ["A Bader charge is not an oxidation state: in a salt it's usually smaller, and in an alloy it also counts how the atoms share the space.", "Our own script averages the atoms' charges, and gives any maximum of the density on a bond between two like atoms of a non-metal or metalloid to those atoms.", "Electrons between the atoms, as in an electride, count as an atom's unless the density has a maximum there.", "The values leave out spin–orbit coupling."], "values": {"mean_charges_e": {"Cu": -0.16, "Au": -2.25, "Be": 1.45}, "mean_basin_volumes_Å3": {"Cu": 12.2, "Au": 23.7, "Be": 2.5}, "electrons_outside_the_atoms_per_formula_unit": 3.37}, "structure": {"cell": {"a": 6.174}, "sites": [["Cu", "4a", 0, 0, 0], ["Au", "4c", 0.25, 0.25, 0.25], ["Be", "16e", 0.6254, 0.6254, 0.6254]], "relaxed_in": "r²SCAN", "starting_structure": "a calculated one from the Alexandria database"}, "ground_state": {"method": "r²SCAN", "program": "our DFT code", "energy_above_hull_meV_per_atom": 0, "magnetic_order": "none"}, "notes_on_the_results": {"notes": ["The density has maxima away from the nuclei, whose 3.37 electrons per formula unit belong to no atom.", "The basins leave out 22% of the cell, where the density is under 0.001 electrons per bohr³ or belongs to no atom."]}, "run_times": {"this_property": ["Our DFT code, r²SCAN single point with Bader charges (6 atoms, 11×11×11 k-mesh): 57 s on 4 vCPUs (Intel Xeon)."]}}